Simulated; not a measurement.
{"formula": "ThN", "space_group": "Fm-3m", "property": "relaxed structure and ground state", "method": {"name": "PBE", "program": "VASP 6.6.1", "in_general": "The crystal is relaxed with density functional theory in VASP, a plane-wave PAW code, using PBE, a GGA functional, with spin. DFT starts from a learned potential's guess (PET-MAD or PET-OMat) where that lies near the starting structure, and from the starting structure too where the guess goes far. A few collinear magnetic orders are tried wherever a moment survives, and the relaxation keeps the starting symmetry unless such an order lowers it. All this is at 0 K, for perfectly ordered crystals, without zero-point energy, spin–orbit coupling, a Hubbard U or long-range dispersion forces. VASP gives the energies, forces and stresses, and our own optimiser moves the atoms and the cell, with the stress corrected for the finite cutoff."}, "notes": ["Thorium has no stable isotope, so this crystal is radioactive."], "values": {"volume_Å3_per_atom": 17.33, "density_g_per_cm3": 11.79, "formation_energy_eV_per_atom": -1.546, "band_gap_eV": 0.0, "magnetic_order": "none"}, "structure": {"cell": {"a": 5.176}, "sites": [["Th", "4a", 0, 0, 0], ["N", "4b", 0.5, 0.5, 0.5]], "relaxed_in": "PBE", "starting_structure": "a measured one from the Crystallography Open Database", "before_relaxation": {"space_group": "Fm-3m", "cell": {"a": 5.15}, "sites": [["Th", "4a", 0, 0, 0], ["N", "4b", 0.5, 0.5, 0.5]]}}, "measured": ["Measured at an unlisted temperature: a = 5.150 Å (Holleck and Smailos, Journal of Nuclear Materials 91, 237, 1980; COD 1538279). The relaxed volume is 1.5% larger."], "notes_on_the_results": {"notes": ["Relaxed ThN: space group Fm-3m, 2 atoms in the primitive cell, 17.33 Å³ per atom, 11.79 g/cm³", "Neighbours: Th has 6 N at 2.59 Å and 12 Th at 3.66 Å [ThN₆ octahedron]. N has 6 Th at 2.59 Å.", "Formation energy: −1.546 eV per atom, from fcc Th (space group Fm-3m) and N₂ molecules.", "Magnetism: no moments. No lower state came from starting with parallel spins. The first, coarse run had moments, which died in the relaxation.", "Band gap (PBE): none, so it is a metal. The density of states at the Fermi level, averaged over about 0.1 eV, is 0.53 per eV per atom."]}, "run_times": {"this_calculation": ["VASP, PBE single point, 3 runs (2 atoms, light settings): from 9 s (11×11×11 k-mesh) to 11 s (11×11×11 k-mesh, spin-polarised) on 16 vCPUs (AMD EPYC), summing to 31 s.", "The learned potential PET-OMat, finite-difference Hessian to precondition DFT's relaxation, 3 runs (2 atoms): 8 to 9 s each on 4 vCPUs (Intel Xeon), summing to 25 s.", "VASP, PBE relaxation, 3 runs (2 atoms): from 20 s (15×15×15 k-mesh, 2 steps) to 51 s (11×11×11 k-mesh, spin-polarised, 3 steps) on 16 vCPUs (AMD EPYC), summing to 1.7 min.", "VASP, PBE single point with band energies (2 atoms, 11×11×11 k-mesh, bands at 108 k-points): 14 s on 16 vCPUs (AMD EPYC).", "Together these used 41 vCPU-minutes."]}}